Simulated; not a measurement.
{"formula": "V2WGe6", "space_group": "C222", "property": "orbital make-up of the electronic states", "method": {"name": "r²SCAN, with Löwdin's projections of the states", "program": "our DFT code", "known_error": "In our tests on 61 crystals, our DFT code and VASP agreed within 0.05 eV on a centre and 1 point on a share nine times in ten, but another choice of orbitals often changes a share by 10 to 60% of itself, and typically moves a centre by 0.1 eV, or by 0.3 for an early metal's d and 0.7 for a metal's p."}, "notes": ["Our DFT code projects the states on free atoms' orbitals, made orthogonal by Löwdin's method, and our own script averages over energy, so counts and shares are approximate.", "A shell's centre is the mean energy of the middle 80% of its filled states, over all its element's atoms, and its marks are the means around their 10% and 90% points. Its count includes its share of the bonds, so a formally empty shell has one too.", "Energies are from the Fermi level, and states are counted down to −17 eV. A shell may have gaps between its marks, so its centre is a mean and needn't be a level. Weight in a distant band can pull a mark far out, and the centre too.", "Densities of states are of both spins, and are converged to about 5%, except beside narrow peaks and in dips. Those at the Fermi level are averaged over about 0.1 eV, so beside a steep edge they take in its tail.", "The rest of the states lies in shells that aren't named, such as most elements' outer s, or in no orbital, as between the atoms. Most metals' empty p shells aren't projected on, so their neighbours' counts and shares take in part of that weight.", "These states are calculated without spin–orbit coupling, which would split W 5d.", "The remaining notes are on the crystal's structure and ground state.", "r²SCAN can give a metal moments that are too large, or that the real one lacks, and can choose the wrong order."], "values": {"filled_shells": {"V 3d": {"electrons_per_atom": 4.1, "centre_eV": -1.78, "lower_mark_eV": -5.2, "upper_mark_eV": -0.3}, "W 5d": {"electrons_per_atom": 5.3, "centre_eV": -2.93, "lower_mark_eV": -7.3, "upper_mark_eV": -0.8}, "Ge 4s": {"electrons_per_atom": 1.4, "centre_eV": -9.03, "lower_mark_eV": -12.8, "upper_mark_eV": -3.4}, "Ge 4p": {"electrons_per_atom": 2.7, "centre_eV": -4.58, "lower_mark_eV": -10.4, "upper_mark_eV": -1.6}}, "states_at_the_fermi_level_per_eV_per_atom": 0.25, "mean_states_per_eV_per_atom_in_ranges_from_the_fermi_level": {"−1.5 to 0 eV": 0.46, "−0.3 to 0 eV": 0.55, "0 to 0.3 eV": 0.18, "0 to 1.5 eV": 0.47}, "shares_at_the_fermi_level_percent": {"V 3d": 64, "W 5d": 17, "Ge 4p": 14, "Ge 4s": 2, "the rest": 3}, "states_at_the_fermi_level_per_eV_per_atom_of_its_element": {"V 3d": 0.71, "W 5d": 0.38, "Ge 4s": 0.008, "Ge 4p": 0.052}}, "structure": {"cell": {"a": 4.82, "b": 8.317, "c": 6.615}, "sites": [["V", "4k", 0.25, 0.25, 0.6683], ["W", "2a", 0, 0, 0], ["Ge", "4g", 0, 0.3324, 0], ["Ge", "8l", 0.2438, 0.4162, 0.3364]], "relaxed_in": "r²SCAN", "starting_structure": "a calculated one from the Alexandria database"}, "ground_state": {"method": "r²SCAN", "program": "our DFT code", "energy_above_hull_meV_per_atom": 114, "magnetic_order": "antiferromagnetic"}, "notes_on_the_results": {"notes": ["Within 1.5 eV of the Fermi level the density of states, per eV and atom and averaged over about 0.1 eV, is highest (0.91) at the upper end of that range. Within 1.5 eV of the Fermi level it is lowest (0.18) at +0.15 eV."]}, "run_times": {"this_property": ["Our DFT code, r²SCAN single point with density of states (18 atoms, 240 k-points, 1,120-point k-mesh for the density of states, spin-polarised): 5.2 min on 16 vCPUs (AMD EPYC)."]}}